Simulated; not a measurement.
{"series": "Guests making the same hops into vacancies of amorphous TiSi, in which only the guest changes", "guest": "Mo", "host": "amorphous TiSi", "what": "One Mo atom on a site of Ti, hopping into a vacancy of that site's element beside it. A real glass needn't diffuse by vacancies, which can close up, above all when it's warm.", "method": "Plane-wave PAW DFT in our DFT code, in neutral cells at the host's own lattice, with a Gaussian smearing of 0.1 eV and no vibrational terms. r²SCAN relaxed the atoms to about 0.025 eV/Å, and ran climbing-image elastic bands to 0.06, at the one k-point (¼, ¼, ¼) and without the program's default test that a top has only one unstable direction. Its energies are single points with a search for lower electronic states, on a shifted 2×2×2 mesh, with a smooth cutoff centred on 510 eV, and are extrapolated to no smearing. PBEsol and RPBE have the same structures, scaled to the host's volume in that functional, with no relaxation or search of their own, so a very low barrier can come out negative. They start from r²SCAN's state, or for a foreign guest from V to Ni afresh, with a moment on it.", "search": "The learned potential PET-MAD-S 1.6 tried 24 random vacancies, each with up to three of its nearest like atoms. 23 stayed open at both ends of a hop with a barrier, and each took its easiest such hop. r²SCAN ran 12 of them for the host's own atom, and these are among those that it confirmed. So they aren't a fair sample of all its sites, and probably favour that atom over a guest. A guest starts from that atom's band. The potential also relaxed three bowed paths for it, and r²SCAN ran the lowest that went another way, if that was about as low. Other neighbours' hops, and the vacancy's way back round the guest, weren't tried.", "definitions": "The substitution energy is that of exchanging a host atom for the guest, with both elements as reservoirs. It and the binding count from any lower state to which the host relaxed once its atom was put back (host_settled_by_eV). A vacancy's formation energy is against its own element too. The binding is positive where the guest makes the vacancy cheaper to form. The barrier is the path's top over its start. The activation over the host's own atom is the guest's barrier, less that atom's on the same hop and less the binding. An element's reference is its crystal, relaxed in each functional: body-centred cubic Mo; hexagonal close-packed Ti. A rate is (kT/h) exp(−barrier/kT), with that prefactor assumed, for a guest that is already at the start. It ignores the hop back, and so is no rate of diffusion. Neighbours lie within 0.45 Å of the sum of the two covalent radii. Charges and volumes are Bader's, and are null where the program warned of unstable basins at or beside the guest, and for Be, whose charges proved erratic. Moments are Hirshfeld's, and in a host that is otherwise no magnet a small one on the cell alone may be an artefact. atoms_near lists those within 3.6 Å of the guest, by their x, y and z from it in Å. band is at the one k-point, and gives each image's distance of the guest from its start in Å, and its energy in eV. Of the other bands, an unfinished one was usually stopped as too high, so its top is no saddle, and one to no well ends under 0.05 eV below its top. band's_warnings are the program's own codes. estimated_change_at_a_relaxed_volume_eV comes from the pressures and the bulk modulus, and isn't included in any value.", "lab_check": "This sort of host hasn't been checked. In metallic glasses, changes between guests in the main method's mean activation over the host's own atom missed those in measured activation energies of diffusion by 105% of their size.", "known_errors": "Sites differ, and one guest's barriers in one host scatter by a median 60% of their mean. A missed path leaves a barrier too high. Twice as many bowed paths from another seed moved 48 barriers by a mean of 0.000 eV (0.0% of their mean size). Going from the one k-point to the mesh moved 1309 barriers of voids and vacancies by a mean of 0.05 eV (5% of their mean size), and a 3×3×3 mesh then moved 16 voids' barriers by a mean of 0.02 eV (1% of their mean size). VASP's r²SCAN, on the same structures, differed from 23 barriers by a mean of 0.005 eV (0.5% of their mean size). The test of a top's order left 13 voids' barriers unchanged, 12 of them in metallic glasses. Three more, in trial cells of nitrides, gave no comparison, as the repeat found a lower start. No larger cell was tried.", "the_host": {"cells": "3 periodic cells with no surface, chosen from four or five for a low energy and no strong Bragg peak, though so small a cell can be partly ordered or demixed. Learned potentials quenched them from the melt (NEP89, under 1 GPa, at about 2, 10 and 30 K/ps). The learned PET-MAD-S 1.6 annealed each briefly and kept whichever of 450 or more local disturbances, swaps of unlike atoms among them, lowered it, and r²SCAN relaxed it to about zero stress. Such a glass can still settle further, and a deposited film can be more porous, less pure or crystalline.", "atoms_in_a_cell": {"Si": 54, "Ti": 54}, "in_r²SCAN_without_spin": {"density_g_cm3": 4.21, "one_cell's_rough_bulk_modulus_GPa": 140, "states_at_the_Fermi_level_per_eV_and_atom": 0.58, "mean_Bader_charges_e": {"Si": -1.16, "Ti": 1.16}}}, "over_the_hops": {"on_Ti_sites": {"substitution_energy_eV": {"count": 4, "mean": {"r²SCAN": 0.8, "PBEsol": 0.78, "RPBE": 0.72}, "r²SCAN's_range": [0.66, 1.01], "r²SCAN's_standard_error": 0.08, "methods'_agreement_beyond_0.05_eV": {"on_each_member's_sign": {"agree": 4, "disagree": 0}, "on_each_pair's_order": {"agree": 5, "disagree": 0, "too_close_to_tell": 1}}}, "binding_to_the_vacancy_eV": {"count": 3, "mean": {"r²SCAN": -0.07, "PBEsol": -0.05, "RPBE": -0.07}, "r²SCAN's_range": [-0.17, 0.02], "r²SCAN's_standard_error": 0.05, "methods'_agreement_beyond_0.05_eV": {"on_each_member's_sign": {"agree": 1, "disagree": 0, "too_close_to_tell": 2}, "on_each_pair's_order": {"agree": 2, "disagree": 0, "too_close_to_tell": 1}}}, "barrier_eV": {"count": 3, "mean": {"r²SCAN": 1.15, "PBEsol": 1.13, "RPBE": 1.05}, "r²SCAN's_range": [0.99, 1.3], "r²SCAN's_standard_error": 0.09, "methods'_agreement_beyond_0.05_eV": {"on_each_member's_sign": {"agree": 3, "disagree": 0}, "on_each_pair's_order": {"agree": 3, "disagree": 0}}}, "activation_over_the_host's_own_atom_eV": {"count": 3, "mean": {"r²SCAN": 0.36, "PBEsol": 0.35, "RPBE": 0.36}, "r²SCAN's_range": [0.24, 0.56], "r²SCAN's_standard_error": 0.1, "methods'_agreement_beyond_0.05_eV": {"on_each_member's_sign": {"agree": 3, "disagree": 0}, "on_each_pair's_order": {"agree": 2, "disagree": 0, "too_close_to_tell": 1}}}}}, "hops": [{"hop": 1, "cell": 1, "between_sites_of": "Ti", "barrier_eV": {"r²SCAN": 1.3, "PBEsol": 1.36, "RPBE": 1.18}, "end_over_start_eV": {"r²SCAN": -0.41, "PBEsol": -0.39, "RPBE": -0.39}, "substitution_energy_eV": {"r²SCAN": 0.74, "PBEsol": 0.71, "RPBE": 0.68}, "binding_to_the_vacancy_eV": {"r²SCAN": -0.05, "PBEsol": -0.04, "RPBE": -0.05}, "activation_over_the_host's_own_atom_eV": {"r²SCAN": 0.56, "PBEsol": 0.58, "RPBE": 0.53}, "barrier_of_the_host's_own_atom_eV": {"r²SCAN": 0.79, "PBEsol": 0.83, "RPBE": 0.7}, "vacancy's_formation_energy_with_no_guest_eV": {"r²SCAN": 2.57, "PBEsol": 2.69, "RPBE": 2.38}, "log10_of_the_hop's_rate_per_s": {"100 °C": {"r²SCAN": -4.7, "PBEsol": -5.5, "RPBE": -3.1, "spread": 2.4}, "400 °C": {"r²SCAN": 3.4, "PBEsol": 2.9, "RPBE": 4.3, "spread": 1.4}}, "in_r²SCAN": {"with_no_vacancy": {"distance_from_the_site_Å": 0.1, "neighbours": {"Si": {"count": 7, "shortest_Å": 2.55, "mean_Å": 2.78}, "Ti": {"count": 7, "shortest_Å": 2.76, "mean_Å": 2.99}}, "charge_e": -0.03, "volume_Å³": 17.7, "moment_μB": 0.0}, "at_the_start": {"neighbours": {"Si": {"count": 7, "shortest_Å": 2.55, "mean_Å": 2.78}, "Ti": {"count": 6, "shortest_Å": 2.77, "mean_Å": 2.97}}, "charge_e": 0.05, "volume_Å³": 17.8, "moment_μB": 0.0, "atoms_near": "Si -0.96 1.42 1.89; Si 2.17 1.34 -0.90; Si -1.59 -2.06 0.89; Si 2.00 -1.52 1.13; Ti 1.72 1.28 1.74; Si 0.50 -2.73 -0.47; Si -1.53 2.36 -0.44; Ti -1.30 -1.65 -1.94; Ti 0.09 1.66 -2.40; Ti -0.10 -0.94 2.76; Ti -2.85 0.27 0.64; Si -2.35 0.62 -1.89; Ti 0.75 3.34 0.16; Si 0.56 -0.57 -3.40"}, "at_the_top": {"neighbours": {"Si": {"count": 4, "shortest_Å": 2.5, "mean_Å": 2.56}, "Ti": {"count": 4, "shortest_Å": 2.72, "mean_Å": 3.0}}, "charge_e": 0.07, "volume_Å³": 20.1, "moment_μB": 0.0, "atoms_near": "Si 1.44 2.04 -0.16; Si -0.49 -2.46 0.31; Si 1.15 -1.17 1.98; Si -0.41 -0.07 -2.61; Ti -2.20 -1.14 -1.13; Ti -0.84 2.22 -1.57; Ti 0.82 1.73 2.42; Si 1.96 -2.56 -0.09; Ti 0.73 -2.31 -2.28; Si -2.45 -1.63 1.64"}, "moving_most_across_the_top": "the guest", "at_the_end": {"neighbours": {"Si": {"count": 7, "shortest_Å": 2.51, "mean_Å": 2.72}, "Ti": {"count": 7, "shortest_Å": 2.77, "mean_Å": 3.2}}, "charge_e": 0.24, "volume_Å³": 17.8, "moment_μB": 0.0}, "jump_Å": 3.05, "neighbours_left_behind": 8, "other_atoms_that_moved_over_1_Å": [], "band": [[0.0, 0.0], [0.5, 0.5], [1.3, 1.24], [2.0, 0.58], [2.6, -0.12], [2.7, -0.2], [2.8, -0.31], [3.0, -0.4]], "moved_with_spin": false, "rise_in_the_cell's_pressure_from_start_to_top_GPa": 0.34, "estimated_change_at_a_relaxed_volume_eV": {"barrier": 0.01}}}, {"hop": 2, "cell": 1, "between_sites_of": "Ti", "barrier_eV": {"r²SCAN": 0.99, "PBEsol": 0.74, "RPBE": 0.86}, "end_over_start_eV": {"r²SCAN": 0.02, "PBEsol": 0.12, "RPBE": 0.06}, "substitution_energy_eV": {"r²SCAN": 0.79, "PBEsol": 0.74, "RPBE": 0.7}, "binding_to_the_vacancy_eV": {"r²SCAN": 0.02, "PBEsol": 0.01, "RPBE": 0.01}, "activation_over_the_host's_own_atom_eV": {"r²SCAN": 0.29, "PBEsol": 0.24, "RPBE": 0.27}, "barrier_of_the_host's_own_atom_eV": {"r²SCAN": 0.69, "PBEsol": 0.48, "RPBE": 0.59}, "vacancy's_formation_energy_with_no_guest_eV": {"r²SCAN": 2.22, "PBEsol": 2.21, "RPBE": 2.04}, "log10_of_the_hop's_rate_per_s": {"100 °C": {"r²SCAN": -0.5, "PBEsol": 3.0, "RPBE": 1.2, "spread": 3.5}, "400 °C": {"r²SCAN": 5.7, "PBEsol": 7.6, "RPBE": 6.7, "spread": 1.9}}, "in_r²SCAN": {"with_no_vacancy": {"distance_from_the_site_Å": 0.0, "neighbours": {"Si": {"count": 8, "shortest_Å": 2.47, "mean_Å": 2.64}, "Ti": {"count": 7, "shortest_Å": 2.9, "mean_Å": 3.24}}, "charge_e": 0.15, "volume_Å³": 16.0, "moment_μB": 0.0}, "at_the_start": {"neighbours": {"Si": {"count": 8, "shortest_Å": 2.43, "mean_Å": 2.62}, "Ti": {"count": 6, "shortest_Å": 2.96, "mean_Å": 3.27}}, "charge_e": 0.17, "volume_Å³": 16.1, "moment_μB": 0.0, "atoms_near": "Si -0.97 -2.14 0.63; Si -0.95 1.07 2.04; Si -2.32 0.99 0.10; Si 1.59 -0.23 -1.95; Si -0.70 -0.73 -2.35; Si 2.07 1.77 -0.13; Si 1.45 -2.05 1.25; Si 0.28 2.10 -1.94; Ti -0.55 2.90 0.28; Ti 1.23 -2.69 -1.19; Ti 0.03 -0.99 3.09; Ti -2.90 -1.18 -1.12; Ti 1.42 1.81 2.45; Ti -2.15 1.56 -2.37"}, "at_the_top": {"neighbours": {"Si": {"count": 8, "shortest_Å": 2.43, "mean_Å": 2.75}, "Ti": {"count": 4, "shortest_Å": 2.98, "mean_Å": 3.12}}, "charge_e": 0.15, "volume_Å³": 17.1, "moment_μB": 0.0, "atoms_near": "Si -0.26 -2.22 0.95; Si 0.35 2.38 -0.55; Si -0.53 0.12 -2.48; Si 0.81 -0.19 2.46; Si 2.32 0.76 -1.32; Ti -0.69 -2.42 -1.60; Ti -0.36 2.19 2.04; Si -2.67 -1.46 0.08; Si -2.52 1.16 1.27; Si 2.89 -0.86 0.70; Si 1.74 -2.45 -0.84; Ti 2.44 1.71 1.21; Ti -1.69 -0.77 2.65"}, "moving_most_across_the_top": "the guest", "at_the_end": {"neighbours": {"Si": {"count": 7, "shortest_Å": 2.5, "mean_Å": 2.65}, "Ti": {"count": 6, "shortest_Å": 2.76, "mean_Å": 3.17}}, "charge_e": 0.08, "volume_Å³": 17.1, "moment_μB": 0.0}, "jump_Å": 3.2, "neighbours_left_behind": 10, "other_atoms_that_moved_over_1_Å": [], "band": [[0.0, 0.0], [0.2, 0.19], [1.0, 0.38], [1.4, 0.06], [1.5, 0.12], [1.5, 0.35], [2.0, 0.89], [2.5, 0.37], [2.7, 0.32], [3.0, 0.12], [3.2, 0.02]], "moved_with_spin": false, "rise_in_the_cell's_pressure_from_start_to_top_GPa": -0.48, "estimated_change_at_a_relaxed_volume_eV": {"barrier": -0.04}}}, {"hop": 3, "cell": 2, "between_sites_of": "Ti", "no_barrier": "Beside this guest, a host atom (Si) moved into the vacancy, so the guest doesn't make this hop.", "no_binding": "The vacancy didn't stay open beside this guest.", "substitution_energy_eV": {"r²SCAN": 0.66, "PBEsol": 0.66, "RPBE": 0.62}, "barrier_of_the_host's_own_atom_eV": {"r²SCAN": 1.09, "PBEsol": 1.05, "RPBE": 1.0}, "vacancy's_formation_energy_with_no_guest_eV": {"r²SCAN": 1.97, "PBEsol": 2.03, "RPBE": 1.84}, "in_r²SCAN": {"with_no_vacancy": {"distance_from_the_site_Å": 0.1, "neighbours": {"Si": {"count": 5, "shortest_Å": 2.48, "mean_Å": 2.62}, "Ti": {"count": 8, "shortest_Å": 2.82, "mean_Å": 3.03}}, "charge_e": -0.09, "volume_Å³": 18.0, "moment_μB": 0.0}, "at_the_start": {"neighbours": {"Si": {"count": 6, "shortest_Å": 2.5, "mean_Å": 2.66}, "Ti": {"count": 7, "shortest_Å": 2.85, "mean_Å": 3.1}}, "charge_e": 0.11, "volume_Å³": 17.8, "moment_μB": 0.0, "atoms_near": "Si 2.12 0.06 -1.32; Si -1.21 -1.46 -1.73; Si -2.00 1.56 0.44; Si -1.10 1.62 -1.74; Si 2.35 1.19 0.77; Ti -2.70 -0.91 0.21; Ti 1.05 0.09 2.73; Si -1.26 -0.88 2.50; Ti 0.26 2.72 1.17; Ti 1.25 -2.20 -1.92; Ti 0.26 0.10 -3.17; Ti 2.81 -1.40 0.75; Ti 1.34 2.56 -1.66"}}}, {"hop": 4, "cell": 3, "between_sites_of": "Ti", "barrier_eV": {"r²SCAN": 1.16, "PBEsol": 1.3, "RPBE": 1.11}, "end_over_start_eV": {"r²SCAN": -0.55, "PBEsol": -0.4, "RPBE": -0.48}, "substitution_energy_eV": {"r²SCAN": 1.01, "PBEsol": 1.02, "RPBE": 0.9}, "binding_to_the_vacancy_eV": {"r²SCAN": -0.17, "PBEsol": -0.11, "RPBE": -0.18}, "activation_over_the_host's_own_atom_eV": {"r²SCAN": 0.24, "PBEsol": 0.22, "RPBE": 0.27}, "barrier_of_the_host's_own_atom_eV": {"r²SCAN": 1.08, "PBEsol": 1.18, "RPBE": 1.02}, "vacancy's_formation_energy_with_no_guest_eV": {"r²SCAN": 2.47, "PBEsol": 2.56, "RPBE": 2.29}, "log10_of_the_hop's_rate_per_s": {"100 °C": {"r²SCAN": -2.7, "PBEsol": -4.6, "RPBE": -2.1, "spread": 2.5}, "400 °C": {"r²SCAN": 4.5, "PBEsol": 3.4, "RPBE": 4.8, "spread": 1.4}}, "in_r²SCAN": {"with_no_vacancy": {"distance_from_the_site_Å": 0.4, "neighbours": {"Si": {"count": 7, "shortest_Å": 2.52, "mean_Å": 2.59}, "Ti": {"count": 7, "shortest_Å": 3.07, "mean_Å": 3.32}}, "charge_e": 0.16, "volume_Å³": 16.8, "moment_μB": 0.0}, "at_the_start": {"neighbours": {"Si": {"count": 8, "shortest_Å": 2.56, "mean_Å": 2.71}, "Ti": {"count": 4, "shortest_Å": 3.16, "mean_Å": 3.23}}, "charge_e": 0.3, "volume_Å³": 17.5, "moment_μB": 0.0, "atoms_near": "Si 0.43 2.40 -0.78; Si -1.81 -0.54 -1.76; Si 1.87 1.64 0.99; Si 1.83 -1.36 -1.43; Si 0.23 0.15 -2.70; Si 0.22 -1.07 2.52; Si -1.36 -2.36 -0.40; Si -2.69 1.21 0.10; Ti 0.92 -2.96 0.60; Ti -1.86 0.50 2.51; Ti 3.10 -0.49 0.72; Ti 2.58 1.15 -1.82"}, "at_the_top": {"neighbours": {"Si": {"count": 5, "shortest_Å": 2.55, "mean_Å": 2.59}, "Ti": {"count": 4, "shortest_Å": 2.81, "mean_Å": 3.05}}, "charge_e": 0.15, "volume_Å³": 19.2, "moment_μB": 0.0, "atoms_near": "Si 2.26 -0.61 1.02; Si -2.36 -0.97 0.00; Si 1.49 0.67 -1.98; Si -0.14 2.44 0.92; Si -2.12 1.60 -0.07; Ti -1.38 0.11 -2.45; Ti 2.23 1.91 0.25; Ti -0.22 2.55 -1.68; Si 0.54 -1.86 -2.60; Ti -1.57 -1.65 2.50; Si -1.01 0.72 3.23; Si -1.39 -2.77 -1.71"}, "moving_most_across_the_top": "the guest", "at_the_end": {"neighbours": {"Si": {"count": 6, "shortest_Å": 2.48, "mean_Å": 2.54}, "Ti": {"count": 7, "shortest_Å": 2.9, "mean_Å": 3.2}}, "charge_e": 0.14, "volume_Å³": 17.8, "moment_μB": 0.0}, "jump_Å": 2.96, "neighbours_left_behind": 8, "other_atoms_that_moved_over_1_Å": [], "band": [[0.0, 0.0], [0.4, 0.21], [0.9, 0.74], [1.5, 0.58], [1.4, 0.25], [1.4, 0.84], [1.7, 0.95], [2.2, 1.09], [2.6, 0.51], [2.9, -0.37], [3.0, -0.59]], "moved_with_spin": false, "rise_in_the_cell's_pressure_from_start_to_top_GPa": 0.7, "estimated_change_at_a_relaxed_volume_eV": {"barrier": 0.01}}}], "run_times": ["r²SCAN relaxations and elastic bands in our DFT code, for a hop into a vacancy, 8 runs (107 atoms): 23 to 44 s each on one H200.", "searches for lower electronic states, and single points in r²SCAN, PBEsol and RPBE, in our DFT code, 14 runs (107 to 108 atoms): 31 to 108 s each on one H200.", "a search for paths on the learned potential PET-MAD-S 1.6, 4 runs (107 atoms): 889 to 1,321 s each on 4 vCPUs (AMD EPYC).", "r²SCAN relaxations in our DFT code, of a guest on the host's site, 4 runs (108 atoms): 147 to 280 s each on 8 vCPUs (AMD EPYC, Intel Xeon).", "r²SCAN relaxation of an element's crystal in our DFT code, 2 runs (1 to 2 atoms): 9 to 12 s each on 8 vCPUs (AMD EPYC).", "PBEsol relaxation of an element's crystal in our DFT code, 2 runs (1 to 2 atoms): 7 to 8 s each on 8 vCPUs (AMD EPYC).", "RPBE relaxation of an element's crystal in our DFT code, 2 runs (1 to 2 atoms): 6 to 8 s each on 8 vCPUs (AMD EPYC).", "searches for lower electronic states, and single points in r²SCAN, PBEsol and RPBE, in our DFT code (108 atoms): 35 s on one H100."]}